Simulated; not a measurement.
{"formula": "Hf2NbZn3", "space_group": "P4/mmm", "property": "orbital make-up of the electronic states", "method": {"name": "r²SCAN, with Löwdin's projections of the states", "program": "our DFT code", "known_error": "In our tests on 61 crystals, our DFT code and VASP agreed within 0.05 eV on a centre and 1 point on a share nine times in ten, but another choice of orbitals often changes a share by 10 to 60% of itself, and typically moves a centre by 0.1 eV, or by 0.3 for an early metal's d and 0.7 for a metal's p."}, "notes": ["Our DFT code projects the states on free atoms' orbitals, made orthogonal by Löwdin's method, and our own script averages over energy, so counts and shares are approximate.", "A shell's centre is the mean energy of the middle 80% of its filled states, over all its element's atoms, and its marks are the means around their 10% and 90% points. Its count includes its share of the bonds, so a formally empty shell has one too.", "In our tests against measurement (in arXiv:1505.05245 and arXiv:2007.11150), r²SCAN put the d states of Zn and Cd 1.6 to 3.2 eV too high.", "Energies are from the Fermi level, and states are counted down to −17 eV. A shell may have gaps between its marks, so its centre is a mean and needn't be a level. Weight in a distant band can pull a mark far out, and the centre too.", "Densities of states are of both spins, and are converged to about 5%, except beside narrow peaks and in dips. Those at the Fermi level are averaged over about 0.1 eV, so beside a steep edge they take in its tail.", "The rest of the states lies in shells that aren't named, such as most elements' outer s, or in no orbital, as between the atoms. Most metals' empty p shells aren't projected on, so their neighbours' counts and shares take in part of that weight.", "These states are calculated without spin–orbit coupling, which would split Hf 5d."], "caution": "The crystal's structure or ground state is in some doubt; see the notes after the results.", "structure": {"cell": {"a": 3.351, "c": 9.142}, "sites": [["Hf", "2g", 0, 0, 0.3263], ["Nb", "1a", 0, 0, 0], ["Zn", "1d", 0.5, 0.5, 0.5], ["Zn", "2h", 0.5, 0.5, 0.1571]], "relaxed_in": "r²SCAN", "starting_structure": "a calculated one from the Alexandria database"}, "values": {"filled_shells": {"Hf 5d": {"electrons_per_atom": 3.5, "centre_eV": -2.09, "lower_mark_eV": -5.6, "upper_mark_eV": -0.4}, "Nb 4d": {"electrons_per_atom": 4.8, "centre_eV": -1.98, "lower_mark_eV": -5.3, "upper_mark_eV": -0.5}, "Zn 3d": {"electrons_per_atom": 9.9, "centre_eV": -7.48, "lower_mark_eV": -7.7, "upper_mark_eV": -7.2}}, "states_at_the_fermi_level_per_eV_per_atom": 0.3, "mean_states_per_eV_per_atom_in_ranges_from_the_fermi_level": {"−1.5 to 0 eV": 0.73, "−0.3 to 0 eV": 0.39, "0 to 0.3 eV": 0.47, "0 to 1.5 eV": 0.63}, "shares_at_the_fermi_level_percent": {"Hf 5d": 54, "Nb 4d": 30, "Zn 3d": 1, "the rest": 15}, "states_at_the_fermi_level_per_eV_per_atom_of_its_element": {"Hf 5d": 0.49, "Nb 4d": 0.55, "Zn 3d": 0.007}}, "ground_state": {"method": "r²SCAN", "program": "our DFT code", "energy_above_hull_meV_per_atom": 90, "magnetic_order": "antiferromagnetic"}, "notes_on_the_results": {"notes": ["Within 1.5 eV of the Fermi level the density of states, per eV and atom and averaged over about 0.1 eV, is highest (0.99) at −1.15 eV. It stays above half of that from −2.58 to −0.23 eV, which reaches beyond those 1.5 eV. Within 1.5 eV of the Fermi level it is lowest (0.30) at −0.05 eV.", "The remaining notes are on the crystal's structure and ground state.", "Only some starts reach its moments, and DFT often gives such a metal moments that the real one lacks, so this one's may not be real."]}, "run_times": {"this_property": ["Our DFT code, r²SCAN single point with density of states (12 atoms, 8×8×8 k-mesh, 14×14×14 k-mesh for the density of states, spin-polarised): 68 s on 16 vCPUs (Intel Xeon)."]}}